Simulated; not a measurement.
{"formula": "EuIn2As2", "space_group": "P6_3/mmc", "property": "the elastic constants, and the bulk, shear and Young's moduli, in HSE06+D3", "method": {"name": "small strains in HSE06, starting from the crystal as relaxed in HSE06+D3", "program": "dft", "run_in": "HSE06+D3", "in_general": "The crystal is relaxed in HSE06, with D3 dispersion if its ground state is in HSE06+D3 or has layers, chains or molecules, and strained slightly along each independent direction, in its magnetic order. Each cell's atoms are relaxed on a coarse k-mesh, and r²SCAN's change of stress on a fine one corrects for that, except in magnetic, correlated or nearly gapless insulators. The moduli are Hill's means at 0 K. The DFT code relaxes the crystal and each strained cell's atoms, and gives the stresses. Our own scripts combine them and fit the constants.", "caveats": ["Those differ slightly, which adds to the error of any difference between the runs, and can by itself fail a check."]}, "caution": "Some of these results are doubtful; see the notes after them.", "values": {"bulk_modulus_in_HSE06+D3_in_GPa": 58, "shear_modulus_in_HSE06+D3_in_GPa": 37, "Young's_modulus_in_HSE06+D3_in_GPa": 91}, "structure": {"cell": {"a": 4.169, "c": 17.688}, "sites": [["Eu", "2a", 0, 0, 0], ["In", "4f", "1/3", "2/3", 0.1725], ["As", "4f", "1/3", "2/3", 0.6067]], "relaxed_in": "HSE06+D3", "starting_structure": "a measured one from the Crystallography Open Database"}, "notes_on_the_results": {"notes": ["The DFT code strained the relaxed crystal in HSE06+D3. Its largest moment is 6.91 μB. Its stresses are corrected for a coarse k-mesh by runs of r²SCAN+rVV10. r²SCAN+rVV10 has next to no gap there, so a second coarse mesh checks that correction.", "Elastic constants in GPa (atoms relaxed under strains of about 2%, x along a and y in the plane of a and b): C₁₁ = 114, C₁₂ = 31.1, C₁₃ = 33.5, C₃₃ = 102, C₄₄ = 32.9.", "A polycrystal, by Hill's mean: bulk modulus 58.4 GPa, shear modulus 36.7 GPa, Young's modulus 91.0 GPa, Poisson's ratio 0.24.", "A strain moves atoms by up to 0.09 Å, so a constant may depend on the strain's size.", "With 50 k-points on the coarse mesh in place of 25, the bulk and shear moduli are 57.9 and 36.6 GPa, and single strains' stiffnesses move by up to 2%.", "Held at HSE06+D3's lattice and not its own, and with its atoms relaxed, r²SCAN+rVV10 gives a bulk modulus of 61.0 GPa and a shear modulus of 32.6 GPa."], "on_the_method": {"caveats": ["The DFT code strained the relaxed crystal in HSE06+D3. Its largest moment is 6.91 μB. Its stresses are corrected for a coarse k-mesh by runs of r²SCAN+rVV10.", "With 50 k-points on the coarse mesh in place of 25, the bulk and shear moduli are 57.9 and 36.6 GPa, and single strains' stiffnesses move by up to 2%."]}}, "run_times": {"this_calculation": ["r²SCAN+rVV10 relaxation in a fixed cell for the elastic constants, 5 runs (10 atoms, 784 k-points, spin-polarised, 5 steps): 2.5 to 22 min each on 16 vCPUs, summing to 56 min.", "HSE06+D3 relaxation in a fixed cell for the elastic constants, 2 runs (10 atoms, 25 k-points, spin-polarised, 3 steps): 2.2 to 4.2 min each on 16 vCPUs.", "HSE06+D3 relaxation in a fixed cell for the elastic constants, 3 runs (10 atoms, 25 k-points, spin-polarised): from 62 s (4 steps) to 2.2 min (3 steps) on 16 vCPUs, summing to 4.8 min.", "r²SCAN+rVV10 single point for the elastic constants, 9 runs (10 atoms, spin-polarised): from 9 s (25 k-points) to 18 s (50 k-points) on 4 vCPUs (Intel Xeon), summing to 1.9 min.", "r²SCAN+rVV10 single point for the elastic constants, 5 runs (10 atoms, 784 k-points, spin-polarised): 45 s to 8.1 min each on 16 vCPUs, summing to 18 min.", "HSE06+D3 single point for the elastic constants, 3 runs (10 atoms, 50 k-points, spin-polarised): 70 s to 3.4 min each on 16 vCPUs (Intel Xeon), summing to 7.0 min.", "HSE06+D3 single point for the elastic constants (10 atoms, 50 k-points, spin-polarised): 4.1 min on 16 vCPUs (Intel Xeon).", "Together these used 26 vCPU-hours."]}}